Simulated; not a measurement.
{"formula": "MnCuAs", "space_group": "P4/nmm", "property": "band gap", "method": {"name": "HSE06, without phonons or spin–orbit coupling", "program": "dft", "known_error": "In our tests HSE06 closed several narrow gaps, of up to 0.3 eV, and an optical one of 0.75 eV. A zero can also be false where the real crystal has a lower symmetry."}, "notes": ["The run keeps the crystal's symmetry, so it could miss a gap that needs orbitals or charges to order.", "The remaining notes are on the crystal's structure and ground state.", "r²SCAN can give a metal moments that are too large, or that the real one lacks, and can choose the wrong order.", "r²SCAN's large moments on Mn made several metals' volumes over 5% too large in our tests."], "values": {"band_gap_eV": 0.0}, "structure": {"origin_choice": 2, "cell": {"a": 3.803, "c": 6.266}, "sites": [["Mn", "2c", 0.25, 0.25, 0.3395], ["Cu", "2a", 0.75, 0.25, 0], ["As", "2c", 0.25, 0.25, 0.7375]], "relaxed_in": "r²SCAN", "starting_structure": "a calculated one from the Materials Project"}, "ground_state": {"method": "r²SCAN", "program": "dft", "energy_above_hull_meV_per_atom": 54, "band_gap_eV": 0.0, "magnetic_order": "antiferromagnetic"}, "notes_on_the_results": {"notes": ["The valence and conduction bands overlap, by at least 0.24 eV."]}, "run_times": {"this_property": ["HSE06 single point with band energies (6 atoms, 245 k-points, bands at 10 k-points, spin-polarised): 3.1 min on 16 vCPUs (AMD EPYC).", "HSE06 single point (6 atoms, 245 k-points, spin-polarised): 1.9 min on 16 vCPUs (AMD EPYC).", "Together these used 81 vCPU-minutes."]}}